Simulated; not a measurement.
{"formula": "BiTaO4", "space_group": "P-1", "property": "electric field gradients and quadrupole couplings", "method": {"name": "r²SCAN", "program": "dft", "known_error": "In our tests on 74 crystals, 83 quadrupole couplings of various elements lay typically 10% from the measured ones, and within 25% four times in five, though small ones can be far off."}, "notes": ["The gradients are for atoms at rest. Vzz is the tensor's principal value of largest size. A coupling is the size of eQVzz/h, for the isotope's tabulated quadrupole moment Q (Stone, IAEA, INDC(NDS)-0833, 2021, and for Bi arXiv:2503.19488). A site's number counts its element's sites in the structure's order. The gradients are calculated with harder PAW data than usual, which can change the gradients at elements other than Bi by about a tenth.", "Spin–orbit coupling is left out, which can move the gradients at and beside Bi and Ta. In our tests it moved some heavy elements' by next to nothing, and Bi's in Bi₂Se₃ by over half.", "The remaining notes are on the crystal's structure and ground state.", "A real form can lie above another if it is made at high pressure or temperature. DFT can also misrank two forms, as r²SCAN puts rutile above anatase, and hcp Co above bcc.", "With spin–orbit coupling a gap in r²SCAN is usually too narrow, so it needn't be nearer the real one than the gap without."], "caution": "Some of these results are doubtful; see the notes after them.", "structure": {"cell": {"a": 5.59, "b": 7.693, "c": 7.806, "alpha": 102.67, "beta": 90.16, "gamma": 93.49}, "sites": [["Bi", "2i", 0.2138, 0.1666, 0.384], ["Bi", "2i", 0.2675, 0.1188, 0.8786], ["Ta", "2i", 0.2584, 0.6749, 0.3097], ["Ta", "2i", 0.2753, 0.6569, 0.8084], ["O", "2i", 0.0448, 0.8478, 0.8551], ["O", "2i", 0.063, 0.8929, 0.327], ["O", "2i", 0.0576, 0.4556, 0.781], ["O", "2i", 0.2073, 0.6704, 0.5493], ["O", "2i", 0.3408, 0.6837, 0.0531], ["O", "2i", 0.4253, 0.4521, 0.2705], ["O", "2i", 0.4559, 0.1663, 0.6359], ["O", "2i", 0.4896, 0.1059, 0.1785]], "relaxed_in": "r²SCAN", "starting_structure": "a calculated one from the Materials Project"}, "values": {"sites": {"Bi1": {"Vzz_1e21_V_per_m2": -33.0, "asymmetry": 0.28, "Vzz_axis": "at 33° to its shortest bond (to O)", "isotope": "209Bi", "quadrupole_coupling_size_MHz": 337, "highest_NQR_line_MHz": 55.7}, "Bi2": {"Vzz_1e21_V_per_m2": -25.0, "asymmetry": 0.62, "Vzz_axis": "at 24° to its shortest bond (to O)", "isotope": "209Bi", "quadrupole_coupling_size_MHz": 255, "highest_NQR_line_MHz": 41.1}, "Ta1": {"Vzz_1e21_V_per_m2": 4.25, "asymmetry": 0.31, "isotope": "181Ta", "quadrupole_coupling_size_MHz": 326, "highest_NQR_line_MHz": 69.2}, "Ta2": {"Vzz_1e21_V_per_m2": 8.05, "asymmetry": 0.35, "isotope": "181Ta", "quadrupole_coupling_size_MHz": 617, "highest_NQR_line_MHz": 131}, "O1": {"Vzz_1e21_V_per_m2": 2.32, "asymmetry": 0.74, "isotope": "17O", "quadrupole_coupling_size_MHz": 1.44, "highest_NQR_line_MHz": 0.397}, "O2": {"Vzz_1e21_V_per_m2": 4.07, "asymmetry": 0.85, "isotope": "17O", "quadrupole_coupling_size_MHz": 2.52, "highest_NQR_line_MHz": 0.683}, "O3": {"Vzz_1e21_V_per_m2": -1.27, "asymmetry": 0.61, "isotope": "17O", "quadrupole_coupling_size_MHz": 0.785, "highest_NQR_line_MHz": 0.221}, "O4": {"Vzz_1e21_V_per_m2": -1.51, "asymmetry": 0.69, "isotope": "17O", "quadrupole_coupling_size_MHz": 0.933, "highest_NQR_line_MHz": 0.26}, "O5": {"Vzz_1e21_V_per_m2": -1.78, "asymmetry": 0.5, "isotope": "17O", "quadrupole_coupling_size_MHz": 1.1, "highest_NQR_line_MHz": 0.317}, "O6": {"Vzz_1e21_V_per_m2": 2.19, "asymmetry": 0.81, "isotope": "17O", "quadrupole_coupling_size_MHz": 1.36, "highest_NQR_line_MHz": 0.37}, "O7": {"Vzz_1e21_V_per_m2": -2.93, "asymmetry": 0.85, "isotope": "17O", "quadrupole_coupling_size_MHz": 1.82, "highest_NQR_line_MHz": 0.492}, "O8": {"Vzz_1e21_V_per_m2": 4.68, "asymmetry": 0.39, "isotope": "17O", "quadrupole_coupling_size_MHz": 2.9, "highest_NQR_line_MHz": 0.845}}}, "ground_state": {"method": "r²SCAN", "program": "dft", "energy_above_hull_meV_per_atom": 9, "magnetic_order": "none"}, "notes_on_the_results": {"notes": ["By Löwdin's projections, Bi1's p orbital along the axis of Vzz holds 0.57 electrons, and the two across it 0.49 each on average; Bi2's p orbital along the axis of Vzz holds 0.56 electrons, and the two across it 0.49 each on average. These counts move charge from anions to cations, so they compare only between sites with like neighbours, and to about 0.03 electron. So small an imbalance says little about the gradient.", "Where the asymmetry is near 1, Vzz's sign and axis say little.", "The remaining notes are on the crystal's structure and ground state.", "The crystal lies 9 meV per atom above another structure of this formula, a measured one (COD 1532721) in space group Pnna.", "Without spin–orbit coupling, a wide gap in r²SCAN of an oxide of Bi is typically within about 10% of the measured edge of absorption."]}, "run_times": {"this_property": ["r²SCAN single point with electric field gradients (24 atoms, 120 k-points, 800 eV cutoff): 40 s on 16 vCPUs (AMD EPYC).", "r²SCAN single point (24 atoms, 120 k-points): 18 s on 16 vCPUs (AMD EPYC).", "Together these used 15 vCPU-minutes."]}}